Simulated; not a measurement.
{"formula": "SrCa2P2", "space_group": "P-3m1", "property": "self-trapping of a carrier as a small polaron", "of": {"carrier": "electron"}, "method": {"name": "r²SCAN+rVV10 supercell at one k-point, searched from several distortions in PBEsol, with the carrier's self-interaction avoided by taking its energy from an orbital of the distorted, neutral cell and its forces from a run with a twentieth of it", "program": "VASP 6.6.1, with our DFT code for the permittivities", "known_error": "In 34 cases in oxides and halides, of which only three were free holes, it agreed with measurement on whether a carrier traps itself."}, "notes": ["A starting distortion around a single atom was calculated for Ca and Sr, and for no other element.", "The remaining notes are on the crystal's structure and ground state.", "The gap in r²SCAN+rVV10 is typically 20 to 30% too narrow, by our tests."], "values": {"trapping_energy_eV": 0.0}, "structure": {"cell": {"a": 4.689, "c": 7.435}, "sites": [["Sr", "1a", 0, 0, 0], ["Ca", "2d", "1/3", "2/3", 0.3532], ["P", "2d", "1/3", "2/3", 0.7555]], "relaxed_in": "r²SCAN+rVV10", "starting_structure": "a calculated one from the Alexandria database"}, "ground_state": {"method": "r²SCAN+rVV10", "program": "our DFT code", "energy_above_hull_meV_per_atom": 0, "magnetic_order": "none"}, "notes_on_the_results": {"notes": ["The supercell has 50 atoms, and its images lie 11.0 Å apart. In that cell, at one mean-value k-point, away from Γ, VASP relaxed three starting distortions with PBEsol, in which none bound the electron, and then the likeliest of them with r²SCAN+rVV10. In r²SCAN+rVV10, at that k-point, the undistorted cell's lowest empty orbital is 56% on Ca, 36% on Sr and 8% on P, counting only what lies within spheres about the atoms, which would miss much of it if it is s-like.", "No self-trapped electron was found. From the likeliest starting structure it spread too far to count as localised in both functionals, even when the forces that it exerts on the atoms were artificially increased. So the trapping energy is given as 0. A large polaron, wider than the cell, isn't ruled out."]}, "run_times": {"this_property": ["Our DFT code, r²SCAN single point, 2 runs (5 atoms): 5 s (75 k-points) and 7 s (320 k-points) on 4 vCPUs (AMD EPYC).", "Our DFT code, r²SCAN single point with band energies, 2 runs (5 atoms, 75 k-points): 5 s (bands at 21 k-points) and 9 s (bands at 68 k-points) on 4 vCPUs (AMD EPYC).", "Our DFT code, r²SCAN DFPT Γ-point phonons, permittivity and Born charges with their ground state (5 atoms, 144 k-points, further k-points of its own for the field's response): 12 s on 16 vCPUs (AMD EPYC)."]}}